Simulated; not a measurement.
{"formula": "SrRh2SnP", "space_group": "P4/nmm", "property": "plasma frequency and Fermi velocity", "method": {"name": "r²SCAN", "program": "The DFT code and BoltzTraP2 26.3.1", "known_error": "In our tests on 28 metals, its plasma frequencies missed the measured ones by 13% in the median and were mostly too high, most of all in the magnets Fe and FeSn, at 1.7 and 2.6 times the measured."}, "notes": ["BoltzTraP2 interpolated the bands from 2530 irreducible k-points. The sums over the Fermi surface are at 300 K, without spin–orbit coupling. The plasma frequency is Drude's, unscreened. All electrons are taken to have one mean free path λ, which isn't calculated. Correlations that make electrons heavier are left out.", "These are the figures of the magnetic order that is given, and can change much with that order."], "caution": "The crystal's structure or ground state is in some doubt; see the notes after the results.", "values": {"plasma_frequency_eV": 3.66, "rms_fermi_velocity_1e5_m_per_s": 3.94, "resistivity_times_mean_free_path_1e-16_ohm_m2": 15.5, "lowest_plasma_frequency_eV": 2.96, "highest_plasma_frequency_eV": 3.96, "resistivity_times_mean_free_path_along_best_axis_1e-16_ohm_m2": 12.7, "resistivity_times_mean_free_path_along_worst_axis_1e-16_ohm_m2": 27.5}, "structure": {"origin_choice": 2, "cell": {"a": 4.268, "c": 10.455}, "sites": [["Sr", "2c", 0.25, 0.25, 0.2343], ["Rh", "2a", 0.75, 0.25, 0], ["Rh", "2c", 0.25, 0.25, 0.6624], ["Sn", "2b", 0.75, 0.25, 0.5], ["P", "2c", 0.25, 0.25, 0.8837]], "relaxed_in": "r²SCAN", "starting_structure": "a calculated one from the Open Quantum Materials Database"}, "ground_state": {"method": "r²SCAN", "program": "dft", "energy_above_hull_meV_per_atom": 65, "magnetic_order": "antiferromagnetic", "kind_of_order_is_decided_in_this_method": false}, "notes_on_the_results": {"notes": ["The plasma frequency is 3.96 eV in the ab plane and 2.96 along c, with a root mean square of 3.66. On their own k-mesh, these sums have 0.63 states per eV and atom at the Fermi level.", "The resistivity times λ is 12.7 × 10⁻¹⁶ Ω m² in the ab plane and 27.5 along c, with a harmonic mean of 15.5.", "The remaining notes are on the crystal's structure and ground state.", "The magnetic order is undecided, since the lowest states are too close to rank with confidence. DFT often gives a metal weak moments that the real one lacks, so this one's may not be real."]}, "run_times": {"this_property": ["r²SCAN single point with band energies, 20 runs (20 atoms, 256 k-points, spin-polarised): from 36 s (bands at 40 k-points) to 2.7 min (bands at 320 k-points) on 16 vCPUs (AMD EPYC), summing to 30 min.", "BoltzTraP2, band interpolation and Boltzmann transport, 6 runs (20 atoms, 32 bands): from 6 s (40 irreducible k-points) to 59 s (2,530 irreducible k-points) on 4 vCPUs (AMD EPYC), summing to 99 s.", "Together these used 8.2 vCPU-hours."]}}